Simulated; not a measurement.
{"formula": "TmPd2Si2", "space_group": "I4/mmm", "property": "surface energy and work function", "of": {"face": "(0 0 1)", "terminations": ["half a plane of Si, with Tm at 1.15 Å beneath it as cut", "half a plane of Si, with 2 Pd at 1.33 Å beneath it as cut"]}, "method": {"name": "r²SCAN on a slab", "program": "our DFT code", "known_error": "In our r²SCAN tests, work functions were 0.2 eV too low on average and up to 0.7 (37 faces of 16 crystals), and five elements' mean surface energies within 21% of measurement; compounds' are untested."}, "notes": ["The surface stress is rough: in our test on one face of a metal, it went from 0.8 to 1.9 N/m with the mesh and the thickness.", "The cut leaves half of one plane on each side, and a face that ends in a whole plane can have very different values.", "The cut breaks 23.8 Tm–Pd (3.21 Å), 11.9 Pd–Si (2.44 Å), 11.9 Tm–Si (3.12 Å) and 3.0 Si–Si (2.29 Å) bonds per nm², for the two new faces together.", "The slab's two sides differ, so its energy and stress are their means, and any pair of numbers is in the order of the terminations.", "The slab is bare and stoichiometric. A learned potential (PET-OMat) chose its cut and starting positions, from which r²SCAN relaxed it, with its middle held. A reconstruction may have been missed, and no other thickness was tried.", "The remaining notes are on the crystal's structure and ground state.", "Tm is calculated as trivalent, with its 4f electrons held in the core, so their moment and levels are left out. Its PAW file is pslibrary's, regenerated with an added f projector that was set by agreement with VASP."], "values": {"mean_surface_energy_J_per_m2": 1.66, "work_function_eV": [4.41, 4.74], "mean_tensile_surface_stress_averaged_over_directions_N_per_m": 1.4, "outer_atoms_move_out_from_slab_middle_A": [{"Si": -0.11}, {"Si": -0.3}]}, "structure": {"cell": {"a": 4.098, "c": 9.902}, "sites": [["Tm", "2a", 0, 0, 0], ["Pd", "4d", 0, 0.5, 0.25], ["Si", "4e", 0, 0, 0.3842]], "relaxed_in": "r²SCAN", "starting_structure": "a calculated one from the Materials Project", "slab": {"atoms": 30, "thickness_A": 14.9, "surface_cell": {"a": 5.79, "b": 5.79, "gamma": 90.0}}}, "ground_state": {"method": "r²SCAN", "program": "our DFT code", "energy_above_hull_meV_per_atom": 0, "magnetic_order_without_4f_moments": "none"}, "notes_on_the_results": {"notes": ["Another cut of this face gives 1.81 J/m², as the mean of its two sides.", "Another cut of this face gives 1.9 J/m²."]}, "run_times": {"this_property": ["The learned potential PET-OMat, first guess at the structure, which DFT may not use (5 atoms): 11 s on 4 vCPUs (AMD EPYC).", "The learned potential PET-OMat, screening and relaxations of candidate slabs, 4 runs (at most 112 atoms): from 28 s (1 face) to 2.1 min (12 faces) on 16 vCPUs (AMD EPYC), summing to 4.0 min.", "Our DFT code, r²SCAN relaxation in a fixed cell, 6 runs (cell with vacuum): from 14 s (15 atoms, 81 k-points, 5 steps) to 89 s (40 atoms, 36 k-points, 5 steps) on 16 vCPUs (AMD EPYC), summing to 5.2 min.", "Our DFT code, r²SCAN single point, 8 runs: from 20 s (10 atoms, 1,372 k-points) to 2.2 min (40 atoms, 84 k-points, cell with vacuum) on 16 vCPUs (AMD EPYC), summing to 7.9 min.", "Our DFT code, r²SCAN single point, 4 runs: from 18 s (5 atoms, 14×14×14 k-mesh) to 71 s (5 atoms, 2,548 k-points) on 4 vCPUs (AMD EPYC), summing to 3.2 min.", "Together these used 4.8 vCPU-hours.", "These runs were for 6 cuts of its faces together."]}}